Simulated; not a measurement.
{"formula": "Sc4Zn3Ga", "space_group": "R-3m", "property": "Bader charges", "method": {"name": "r²SCAN, with Bader's analysis of the density", "program": "our DFT code", "known_error": "In our tests on over 100 crystals, our DFT code's and VASP's mean charges of an element differed by 0.01 e in the median, and by about 0.3 e at most, in perchlorates, where our DFT code's match a calculation with all the electrons."}, "notes": ["Sites are numbered by element in the order of the structure's list, and are given only where an element's atoms differ by 0.05 e or more.", "A Bader charge is not an oxidation state: in a salt it's usually smaller, and in an alloy it also counts how the atoms share the space.", "Our own script averages the atoms' charges, and gives any maximum of the density on a bond between two like atoms of a non-metal or metalloid to those atoms.", "Electrons between the atoms, as in an electride, count as an atom's unless the density has a maximum there."], "values": {"mean_charges_e": {"Sc": 1.43, "Zn": -1.35, "Ga": -1.7}, "charges_of_unlike_sites_e": {"Zn1": -1.43, "Zn2": -1.3}, "mean_basin_volumes_Å3": {"Sc": 12.3, "Zn": 23.9, "Ga": 27.2}}, "structure": {"cell": {"a": 4.71, "c": 23.101}, "sites": [["Sc", "6c", 0, 0, 0.1248], ["Sc", "6c", 0, 0, 0.3749], ["Zn", "3a", 0, 0, 0], ["Zn", "6c", 0, 0, 0.2521], ["Ga", "3b", 0, 0, 0.5]], "relaxed_in": "r²SCAN", "starting_structure": "a calculated one from the Alexandria database"}, "ground_state": {"method": "r²SCAN", "program": "our DFT code", "energy_above_hull_meV_per_atom": 0, "magnetic_order": "none"}, "run_times": {"this_property": ["Our DFT code, r²SCAN single point with Bader charges (8 atoms, 784 k-points): 23 s on 4 vCPUs (AMD EPYC)."]}}